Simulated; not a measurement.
{"formula": "La(SH)2Br", "space_group": "P2_1/m", "property": "Bader charges", "method": {"name": "r²SCAN, with Bader's analysis of the density", "program": "our DFT code", "known_error": "In our tests on over 100 crystals, our DFT code's and VASP's mean charges of an element differed by 0.01 e in the median, and by about 0.3 e at most, in perchlorates, where our DFT code's match a calculation with all the electrons."}, "notes": ["A Bader charge is not an oxidation state: in a salt it's usually smaller, and in an alloy it also counts how the atoms share the space.", "Our own script averages the atoms' charges, and gives any maximum of the density on a bond between two like atoms of a non-metal or metalloid to those atoms.", "The remaining notes are on the crystal's structure and ground state.", "The gap in r²SCAN is typically 20 to 30% too narrow, by our tests."], "values": {"mean_charges_e": {"La": 2.01, "H": -0.03, "S": -0.62, "Br": -0.71}, "mean_basin_volumes_Å3": {"La": 20.8, "H": 7.6, "S": 25.6, "Br": 35.5}}, "structure": {"cell": {"a": 7.821, "b": 4.517, "c": 7.996, "beta": 118.52}, "sites": [["La", "2e", 0.1668, 0.25, 0.3322], ["H", "2e", 0.2611, 0.25, 0.8428], ["H", "2e", 0.6192, 0.25, 0.259], ["S", "2e", 0.0959, 0.25, 0.6761], ["S", "2e", 0.5934, 0.25, 0.4131], ["Br", "2e", 0.7873, 0.25, 0.9225]], "relaxed_in": "r²SCAN", "starting_structure": "a calculated one, made by putting other elements into a structure from the Materials Project or the Crystallography Open Database and relaxing it with the learned potential PET-OMat"}, "ground_state": {"method": "r²SCAN", "program": "our DFT code", "energy_above_hull_meV_per_atom": 0, "magnetic_order": "none"}, "run_times": {"this_property": ["Our DFT code, r²SCAN single point with Bader charges (12 atoms, 150 k-points): 10 s on 4 vCPUs (AMD EPYC)."]}}